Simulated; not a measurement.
{"formula": "Au3GaAl2", "space_group": "P2_1/m", "property": "plasma frequency and Fermi velocity", "method": {"name": "r²SCAN", "program": "The DFT code and BoltzTraP2 26.3.1", "known_error": "In our tests on 28 metals, its plasma frequencies missed the measured ones by 13% in the median and were mostly too high, most of all in the magnets Fe and FeSn, at 1.7 and 2.6 times the measured."}, "notes": ["BoltzTraP2 interpolated the bands from 2068 irreducible k-points. The sums over the Fermi surface are at 300 K, without spin–orbit coupling. The plasma frequency is Drude's, unscreened. All electrons are taken to have one mean free path λ, which isn't calculated. Correlations that make electrons heavier are left out."], "structure": {"cell": {"a": 6.333, "b": 3.385, "c": 9.809, "beta": 100.6}, "sites": [["Au", "2e", 0.0863, 0.25, 0.1567], ["Au", "2e", 0.2949, 0.25, 0.825], ["Au", "2e", 0.3184, 0.25, 0.515], ["Ga", "2e", 0.9607, 0.25, 0.6197], ["Al", "2e", 0.4775, 0.25, 0.2868], ["Al", "2e", 0.6903, 0.25, 0.9639]], "relaxed_in": "r²SCAN", "starting_structure": "a calculated one from the Alexandria database"}, "values": {"plasma_frequency_eV": 5.45, "rms_fermi_velocity_1e5_m_per_s": 9.3, "resistivity_times_mean_free_path_1e-16_ohm_m2": 16.1, "lowest_plasma_frequency_eV": 4.31, "highest_plasma_frequency_eV": 6.12, "resistivity_times_mean_free_path_along_best_axis_1e-16_ohm_m2": 13.7, "resistivity_times_mean_free_path_along_worst_axis_1e-16_ohm_m2": 23.6}, "ground_state": {"method": "r²SCAN", "program": "dft", "energy_above_hull_meV_per_atom": 7, "magnetic_order": "none"}, "notes_on_the_results": {"notes": ["The plasma frequency is 6.12 eV at 2° from the normal to the ab plane, 5.75 along b and 4.31 at 2° from a, with a root mean square of 5.45. On their own k-mesh, these sums have 0.23 states per eV and atom at the Fermi level.", "The resistivity times λ is 13.7 × 10⁻¹⁶ Ω m² at 2° from the normal to the ab plane, 14.1 along b and 23.6 at 2° from a, with a harmonic mean of 16.1."]}, "run_times": {"this_property": ["r²SCAN single point with band energies, 8 runs (12 atoms, 216 k-points): from 14 s (bands at 104 k-points) to 36 s (bands at 1,034 k-points) on 16 vCPUs (AMD EPYC), summing to 3.2 min.", "BoltzTraP2, band interpolation and Boltzmann transport, 4 runs (12 atoms, 5 bands): from 12 s (736 irreducible k-points) to 27 s (2,068 irreducible k-points) on 4 vCPUs, summing to 68 s.", "Together these used 56 vCPU-minutes."]}}